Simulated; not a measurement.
{"formula": "Sc2Pt3Si5", "space_group": "Ibam", "property": "relaxed structure and formation energy", "method": {"name": "r²SCAN", "program": "dft", "known_error": "On alloys and other crystals with few anions or none in our tests, it missed measured formation enthalpies by 0.05 eV per atom and volumes by 1.5% on average. Its competing phases and elements may have used any of our builds. Put on one zero, their energies agreed within 0.13 meV per atom in nine of ten, but about one magnetic run in fifty ended in another state."}, "notes": ["A learned potential took the relaxation's first steps, and DFT finished it. No distortion of lower symmetry was looked for, except any that an order of spins or orbitals brings, so the crystal may be unstable against one.", "The values with spin–orbit coupling rest on a further run, with no atom moved. All the others leave it out.", "The hull is built from a list of measured and predicted phases of these elements, in the same method. Most of those were relaxed by a learned potential and then loosely by DFT, which in a few left the potential's cell as it was.", "In our tests the cohesive energies of 22 transition metals missed by 0.4 eV per atom on average, and a compound carries its elements' errors in proportion.", "The states at the Fermi level are averaged over about 0.1 eV.", "A label such as Pt1 counts that element's sites, in the structure's order.", "The formation energy is relative to hcp Sc (ferromagnetic in r²SCAN, unlike the real metal; the moments lower that metal by about 40 meV per Sc atom), fcc Pt and diamond Si."], "values": {"formation_energy_eV_per_atom": -0.873, "energy_above_hull_meV_per_atom": 36, "cohesive_energy_eV_per_atom": 5.72, "band_gap_eV": 0.0, "states_at_fermi_level_per_eV_per_atom": 0.26, "unenhanced_sommerfeld_coefficient_mJ_per_K2_per_mol_of_atoms": 0.61, "density_g_per_cm3": 8.36, "volume_Å3_per_atom": 16.2, "magnetic_order": "none", "formation_energy_with_spin_orbit_eV_per_atom": -0.868, "band_gap_with_spin_orbit_eV": 0.0, "states_at_fermi_level_with_spin_orbit_per_eV_per_atom": 0.25, "dimensions_of_bonding": 3, "is_polar": false, "nearest_neighbours_Å": {"Pt–Si": 2.31, "Sc–Si": 2.9}, "neighbours": {"Sc": "10 Si at 2.90 to 3.32 Å and 7 Pt at 2.99 to 3.45 Å", "Pt1": "6 Si (4 at 2.45 and 2 at 2.52 Å), 2 Pt at 2.96 Å and 4 Sc at 3.45 Å", "Pt2": "5 Si (1 at 2.31, 2 at 2.39 and 2 at 2.42 Å) and 4 Sc (1 at 2.99, 1 at 3.12 and 2 at 3.15 Å)", "Si1": "4 Pt at 2.42 Å, 4 Si at 2.96 Å and 4 Sc at 3.04 Å", "Si2": "3 Pt (2 at 2.39 and 1 at 2.52 Å), 2 Si at 2.48 Å and 4 Sc (2 at 3.08 and 2 at 3.32 Å) [3 more Si at 2.96 Å]", "Si3": "3 Pt (1 at 2.31 and 2 at 2.45 Å), 2 Si at 2.48 Å and 4 Sc (1 at 2.90, 1 at 2.94 and 2 at 3.22 Å)"}, "shortest_distances_of_other_pairs_Å": {"Sc–Sc": 3.98}, "lowest_mixture_of_other_formulas": [{"formula": "Sc5Pt9Si7", "space_group": "P-6", "share_of_atoms": 0.525, "formation_energy_eV_per_atom": -1.187, "structure_is_from": "the Materials Project"}, {"formula": "Si", "share_of_atoms": 0.25}, {"formula": "ScPtSi", "space_group": "Pnma", "share_of_atoms": 0.225, "formation_energy_eV_per_atom": -1.272, "structure_is_from": "the Materials Project"}], "energy_above_that_mixture_meV_per_atom": 36}, "structure": {"cell": {"a": 9.988, "b": 10.94, "c": 5.929}, "sites": [["Sc", "8j", 0.2234, 0.3688, 0], ["Pt", "4a", 0, 0, 0.25], ["Pt", "8j", 0.118, 0.6373, 0], ["Si", "4b", 0.5, 0, 0.25], ["Si", "8g", 0, 0.2299, 0.25], ["Si", "8j", 0.1522, 0.1119, 0]], "relaxed_in": "r²SCAN", "before_relaxation": {"source": "a guess, made by putting other elements into a known structure and scaling its cell", "space_group": "Ibam", "cell": {"a": 9.65, "b": 11.211, "c": 5.696}, "sites": [["Sc", "8j", 0.2368, 0.3689, 0], ["Pt", "4a", 0, 0, 0.25], ["Pt", "8j", 0.112, 0.6342, 0], ["Si", "4b", 0.5, 0, 0.25], ["Si", "8g", 0, 0.2335, 0.25], ["Si", "8j", 0.1524, 0.1075, 0]]}}, "notes_on_the_results": {"notes": ["Another structure of this formula, one from Alexandria in space group Cmc2_1, lies 10 meV per atom above the crystal.", "No lower state came from starting with parallel spins.", "It has no gap, as the valence and conduction bands overlap, by at least 0.57 eV.", "With spin–orbit coupling it has no gap, as the valence and conduction bands overlap by at least 0.54 eV. Without it there is none, as they overlap by at least 0.57 eV. The two overlaps come from different k-points, so a change in them needn't all be the coupling's."]}, "run_times": {"relaxation_and_ground_state": ["The learned potential PET-MAD, first guess at the structure, which DFT may not use (20 atoms): 16 s on 4 vCPUs (AMD EPYC).", "r²SCAN single point, 2 runs (20 atoms): 24 s (32 k-points, spin-polarised) and 25 s (96 k-points, light settings) on 4 vCPUs (Intel Xeon).", "r²SCAN single point, 3 runs (20 atoms): from 13 s to 21 s (both of those: 96 k-points, spin-polarised, light settings) on 16 vCPUs (Intel Xeon), summing to 48 s.", "r²SCAN relaxation, 2 runs (20 atoms): 32 s (288 k-points, 4 steps) and 42 s (144 k-points, 6 steps) on 16 vCPUs (Intel Xeon).", "r²SCAN single point with band energies, 4 runs (20 atoms, 144 k-points): from 20 s (bands at 26 k-points) to 2.1 min (bands at 399 k-points) on 16 vCPUs (Intel Xeon), summing to 3.4 min.", "r²SCAN single point with density of states (20 atoms, 75 k-points, 600-point k-mesh for the density of states): 18 s on 16 vCPUs (Intel Xeon).", "r²SCAN+SOC single point with density of states (20 atoms, 75 k-points, 600-point k-mesh for the density of states): 2.2 min on 16 vCPUs (Intel Xeon).", "r²SCAN+SOC single point with band energies (20 atoms, 75 k-points, bands at 12 k-points): 32 s on 16 vCPUs (Intel Xeon).", "Together these used 2.3 vCPU-hours."]}}